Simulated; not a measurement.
{"reaction": "B(vinyl)3 → B(vinyl)2 + vinyl", "what": "Loss of vinyl from trivinylborane as a radical, in the gas", "ligands": {"vinyl": "vinyl"}, "about": "Each species is calculated as one uncharged molecule in vacuum, in its lowest form found, whatever its form in a real solid, liquid or vapour. Molecules are chosen to fill series, and some have never been made.", "series": ["Loss of vinyl from M(vinyl)3 as a radical, in the gas", "Loss of X from BX3 as a radical, in the gas", "Loss of vinyl from B(vinyl)Z2 as a radical, in the gas"], "method": {"program": "The DFT code, in Gaussian basis sets, with all electrons and scalar relativity (X2C).", "structures": "Shapes, conformers and spins were searched with the learned potential OrbMol-v2. The lowest few of each spin were then relaxed in PBE0-D3(BJ), which also gave the harmonic vibrations. That used x2c-TZVPPall on C and H, and the energies' basis on other atoms.", "energies": "Single points on those structures, each with a search for lower electronic states, in x2c-TZVPPall (quadruple zeta from K on) with added diffuse functions, and with no counterpoise correction. Open shells are unrestricted, and so is a singlet where that lowers it. Each species has the spin that is lowest in ωB97M-V, which is the main method. ωB97M(2) is a double hybrid.", "CCSD(T)": "On restricted Hartree–Fock orbitals, in x2c-TZVPPall, plus MP2's change on going to x2c-QZVPPall with added diffuse functions. Hf to Hg instead have cc-pwCVTZ-PP and cc-pwCVQZ-PP, with core potentials. The valence is correlated, with any shells just under it, and the rest is frozen. It isn't extrapolated to a complete basis.", "thermal_terms": "An ideal gas at 1 bar, of rigid rotors with PBE0-D3(BJ)'s unscaled harmonic vibrations. The entropy of modes under about 100 cm⁻¹ is damped by Grimme's formula. Only one conformer counts, so entropies and free energies of floppy molecules are rough. All the methods share these terms, and the spin–orbit shift.", "charges_and_bond_orders": "Intrinsic charges and spin populations come from the DFT code's own form of intrinsic atomic orbitals, and bond orders are Wiberg–Mayer indices in similar orbitals.", "spin_orbit_coupling": "Only degenerate radicals' first-order lowering is counted, from their PBE0 orbitals, or for a free atom from the DFT code's built-in PBE atom."}, "check_against_measurements": "This reaction counts as unchecked, as the check had too few cases like it. On 36 measured main-group bond enthalpies (nearly all to H, halogens or alkyls, and none of them to Ga or In), ωB97M-V is off by a mean of 10 kJ/mol (3.1%), and passes the marks that were set beforehand.", "check_of_the_search": "Of 139 random reactions that were searched again, with 2.5 times the effort and other random starts, 0 of 263 species and 2 of 32 saddles came out over 4 kJ/mol lower. The largest fall in a barrier was 41 kJ/mol (13%). The reaction enthalpies moved by a mean of 0.1 kJ/mol (0.04%). That leaves out 1 whose repeat hadn't ended.", "products_less_reactants": {"enthalpy_at_298_K_kJ_per_mol": {"ωB97M-V": 452.2, "PBE0-D3(BJ)": 427.6, "r²SCAN-D4": 397.7, "ωB97M(2)": 465.2, "CCSD(T)": 458.4}, "agreement": "The 5 values agree on its sign. They span 67 kJ/mol, or 15% of ωB97M-V's.", "its_parts_kJ_per_mol": {"ωB97M-V electronic energy": 476.5, "spin–orbit shift": 0.0, "PBE0-D3(BJ) zero-point energy": -29.1, "heating to 298 K": 4.8}, "PBE0-D3(BJ)_entropy_at_298_K_J_per_mol_K": 191, "ωB97M-V_Gibbs_energy_at_1_bar_kJ_per_mol": {"298 K": 395, "500 K": 354, "700 K": 313}, "D3(BJ)_dispersion's_part_of_PBE0's_value_kJ_per_mol": 10.7}, "the_broken_bond_in_PBE0-D3(BJ)": {"ligand": "vinyl", "distances_Å": {"B–C": 1.555}, "bond_order": 1.04, "relaxed_force_constant_N_per_m": 392, "ligand's_intrinsic_charge_e": -0.08, "ligand's_Bader_charge_e": -0.67, "electronic_energy_to_part_the_unrelaxed_fragments_kJ_per_mol": 516, "their_relaxation_afterwards_kJ_per_mol": {"the rest": -40, "the ligand": -24}}, "ceilings_on_the_rate": {"method": "A rough ceiling, as no path was searched: the equilibrium constant, times the rate at which the two products would rejoin if every collision of hard spheres 5 Å across did so, and at most kT/h. A barrier to rejoining, a change of spin or the need to line up makes the real rate lower, perhaps by powers of ten. It's the forward rate alone, in the high-pressure limit, so a small molecule at a reactor's pressure can be far slower, and a surface far faster. The rates aren't checked against measurements, and an error of 10 kJ/mol changes one 8-fold at 300 °C. The methods share their entropies, whose error can be tenfold too, and isn't in the spread.", "200 °C": {"log10_of_the_rate_per_s": {"ωB97M-V": -29.8, "PBE0-D3(BJ)": -27.1, "r²SCAN-D4": -23.8, "ωB97M(2)": -31.2, "CCSD(T)": -30.5}, "spread_across_methods_in_powers_of_ten": 7.4, "in_ωB97M-V": {"set_by": "the products' parting", "ΔH_kJ_per_mol": 453, "log10_of_the_prefactor_of_exp(−ΔH/RT)_per_s": 20.3}}, "300 °C": {"log10_of_the_rate_per_s": {"ωB97M-V": -21.0, "PBE0-D3(BJ)": -18.8, "r²SCAN-D4": -16.1, "ωB97M(2)": -22.2, "CCSD(T)": -21.6}, "spread_across_methods_in_powers_of_ten": 6.1, "in_ωB97M-V": {"set_by": "the products' parting", "ΔH_kJ_per_mol": 453, "log10_of_the_prefactor_of_exp(−ΔH/RT)_per_s": 20.3}}, "400 °C": {"log10_of_the_rate_per_s": {"ωB97M-V": -14.9, "PBE0-D3(BJ)": -13.0, "r²SCAN-D4": -10.6, "ωB97M(2)": -15.9, "CCSD(T)": -15.3}, "spread_across_methods_in_powers_of_ten": 5.2, "in_ωB97M-V": {"set_by": "the products' parting", "ΔH_kJ_per_mol": 453, "log10_of_the_prefactor_of_exp(−ΔH/RT)_per_s": 20.3}}}, "species": [{"species": "B(vinyl)3", "name": "trivinylborane", "formula": "C6H9B", "spin": "singlet", "starts_relaxed": {"by the learned potential": 48, "by DFT, until clearly higher": 2}, "in_PBE0-D3(BJ)": {"bonds_to_the_centre": [{"ligand": "vinyl", "count": 3, "distances_Å": {"B–C": 1.555}, "bond_order": 1.04, "relaxed_force_constant_N_per_m": 392, "ligand's_intrinsic_charge_e": -0.08}], "angles_degrees": {"C–B–C": [120]}, "centre's_charge_e": {"intrinsic": 0.25, "Bader": 2.02}, "dipole_moment_D": 0.09, "highest_filled_level_eV": -7.72, "orbital_gap_eV": 5.56, "zero_point_energy_kJ_per_mol": 347.7, "entropy_at_298_K_J_per_mol_K": 366, "strongest_harmonic_infrared_bands_[cm⁻¹,km/mol]": [[991, 63], [1015, 91], [1188, 150], [1459, 199], [1680, 139]], "atoms_Å": "B 0.000 0.000 0.000; C 2.047 0.450 -1.463; C 1.259 -0.412 -0.815; H 1.849 1.516 -1.467; H 2.928 0.131 -2.013; H 1.549 -1.459 -0.871; C -0.361 -2.325 0.999; C -0.770 -1.065 0.832; H 0.554 -2.695 0.547; H -0.915 -3.041 1.598; H -1.699 -0.794 1.331; C -1.492 1.943 0.732; C -0.489 1.476 -0.017; H -2.046 1.303 1.410; H -1.801 2.983 0.705; H 0.004 2.202 -0.662"}}, {"species": "B(vinyl)2", "name": "divinylboron", "formula": "C4H6B", "spin": "doublet", "⟨S²⟩_in_ωB97M-V": 0.799, "starts_relaxed": {"by the learned potential": 32, "by DFT, until clearly higher": 1}, "in_PBE0-D3(BJ)": {"bonds_to_the_centre": [{"ligand": "vinyl", "count": 2, "distances_Å": {"B–C": 1.457}, "bond_order": 1.31, "relaxed_force_constant_N_per_m": 470, "ligand's_intrinsic_charge_e": -0.18}], "angles_degrees": {"C–B–C": [180]}, "centre's_charge_e": {"intrinsic": 0.35, "Bader": 1.79}, "centre's_intrinsic_spin_population": 0.48, "dipole_moment_D": 0.0, "highest_filled_level_eV": -4.67, "orbital_gap_eV": 2.93, "zero_point_energy_kJ_per_mol": 222.4, "entropy_at_298_K_J_per_mol_K": 324, "strongest_harmonic_infrared_bands_[cm⁻¹,km/mol]": [[835, 92], [1203, 95], [1295, 52], [1468, 89], [1523, 69]], "atoms_Å": "B 0.000 0.000 0.000; C 1.245 -1.676 -1.486; C 0.913 -0.429 -1.052; H 1.951 -1.817 -2.293; H 0.818 -2.568 -1.046; H 1.394 0.414 -1.556; C -1.235 1.677 1.492; C -0.910 0.430 1.054; H -0.804 2.568 1.054; H -1.942 1.819 2.298; H -1.395 -0.412 1.555"}}, {"species": "vinyl", "name": "vinyl radical", "formula": "C2H3", "smiles": "[CH]=C", "spin": "doublet", "⟨S²⟩_in_ωB97M-V": 0.762}], "run_times": ["search over shapes, conformers and spins, with the learned potential OrbMol-v2, 3 runs (5 to 16 atoms): 14 to 76 s each on 4 vCPUs (AMD EPYC).", "PBE0-D3(BJ) relaxations and vibrations, in the DFT code (16 atoms): 79 s on 8 vCPUs (AMD EPYC).", "single points in four functionals, with PBE0's charges and bond orders, in the DFT code (16 atoms): 70 s on 8 vCPUs (AMD EPYC).", "PBE0-D3(BJ) relaxations and vibrations, in the DFT code, 2 runs (5 to 11 atoms): 19 to 91 s each on 4 vCPUs (AMD EPYC).", "single points in four functionals, with PBE0's charges and bond orders, in the DFT code, 2 runs (5 to 11 atoms): 16 to 73 s each on 4 vCPUs (AMD EPYC).", "CCSD(T) in a triple-zeta basis, and MP2 in a quadruple-zeta one, in the DFT code (16 atoms): 94 s on 16 vCPUs (AMD EPYC).", "CCSD(T) in a triple-zeta basis, and MP2 in a quadruple-zeta one, in the DFT code (11 atoms): 126 s on 8 vCPUs (AMD EPYC).", "CCSD(T) in a triple-zeta basis, and MP2 in a quadruple-zeta one, in the DFT code (5 atoms): 8 s on 4 vCPUs (AMD EPYC).", "PBE0-D3(BJ) single points of the two unrelaxed fragments, in the DFT code (11 atoms): 11 s on 4 vCPUs (AMD EPYC)."]}